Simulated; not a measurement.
{"formula": "Ag2HgGeSe2S2", "space_group": "Fmm2", "property": "electronic permittivity and Born charges", "method": {"name": "HSE06 perturbation theory, with the ions held, on the structure from r²SCAN+rVV10", "program": "dft", "known_error": "In our tests of HSE06 on 19 crystals without moments, the electronic permittivity was typically 2% from the measured one, and at worst 35% too low."}, "notes": ["The structure's stability wasn't tested in HSE06.", "The remaining notes are on the crystal's structure and ground state.", "The ground state's two gaps alone don't show whether spin–orbit coupling has inverted the bands.", "r²SCAN+rVV10 puts Cu's and Ag's filled d levels too high, so such a compound's gap is typically 0.6 to 1.1 eV too narrow, and can close."], "caution": "Some of these results are doubtful; see the notes after them.", "structure": {"cell": {"a": 8.003, "b": 8.258, "c": 11.81}, "sites": [["Ag", "8b", 0.25, 0.25, 0], ["Hg", "4a", 0, 0, 0.2383], ["Ge", "4a", 0, 0, 0.7311], ["Se", "8c", 0, 0.2259, 0.855], ["S", "8d", 0.2241, 0, 0.6176]], "relaxed_in": "r²SCAN+rVV10", "starting_structure": "a calculated one from the Open Quantum Materials Database"}, "values": {"electronic_permittivity": null, "refractive_index": null, "principal_refractive_indices": null, "birefringence": null, "reflectance_below_the_gap": null, "electronic_polarisability_Å3_per_formula_unit": null, "electronic_permittivity_tensor": null, "born_charges_e": null}, "ground_state": {"method": "r²SCAN+rVV10", "program": "dft", "energy_above_hull_meV_per_atom": 28, "magnetic_order": "none"}, "notes_on_the_results": {"notes": ["The numbers that follow are only as calculated, and are too unsure to count as results. The response to a field didn't converge with the k-points of our usual mesh, and no finer one was run.", "Electronic permittivity ε∞, with the ions held: 6.78 along a, 7.79 along b and 6.89 along c, with a mean of 7.15. Well below the gap and above the vibrations, the mean gives a refractive index of 2.674, and the birefringence is 0.186.", "Born charges in e, as means over directions: Ag +1.20, Hg +2.76 (principal values +1.88, +3.05 and +3.35), Ge +2.84 (principal values +2.39, +2.99 and +3.14), Se −1.82 (principal values −2.92, −1.50 and −1.04), S −2.18 (principal values −3.19, −1.86 and −1.49).", "Where the gap without exact exchange is narrow or closed, as it is here, HSE06's electronic permittivity can be far off.", "Spin–orbit coupling may invert the bands, and these values, which leave it out, could then be far off."]}, "run_times": {"this_property": ["HSE06 single point (8 atoms, 45 k-points): 19 s on 16 vCPUs (AMD EPYC).", "HSE06 DFPT permittivity and Born charges with their ground state (8 atoms, 45 k-points): 15 min on 16 vCPUs (AMD EPYC).", "Together these used 4.0 vCPU-hours."]}}